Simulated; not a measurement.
{"formula": "LiGeTaO5", "space_group": "P2_1/c", "property": "relaxed structure and formation energy", "method": {"name": "r²SCAN", "program": "dft", "known_error": "On oxides and halides in our tests, it missed measured formation enthalpies by 0.07 eV per atom and volumes by 1% on average. Its competing phases and elements may have used one too. Put on one zero, their energies agreed within 0.13 meV per atom in nine of ten, but about one magnetic run in fifty ended in another state."}, "notes": ["A learned potential took the relaxation's first steps, and DFT finished it. No distortion of lower symmetry was looked for, except any that an order of spins or orbitals brings, so the crystal may be unstable against one.", "The values with spin–orbit coupling rest on a further run, with no atom moved. All the others leave it out.", "The hull is built from a list of measured and predicted phases of these elements, in the same method. Most of those were relaxed by a learned potential and then loosely by DFT, which in a few left the potential's cell as it was.", "In our tests the cohesive energies of 22 transition metals missed by 0.4 eV per atom on average, and a compound carries its elements' errors in proportion.", "A label such as O1 counts that element's sites, in the structure's order.", "The formation energy is relative to bcc Li, diamond Ge, bcc Ta and O₂ molecules.", "In a wide-gap oxide of Ti, V, Nb, Ta, Mo or W, the gap in r²SCAN is typically 0 to 15% below the measured edge of absorption, by our tests."], "structure": {"cell": {"a": 7.597, "b": 8.067, "c": 7.535, "beta": 119.61}, "sites": [["Li", "4e", 0.25, 0.0585, 0.4551], ["Ge", "4e", 0.2498, 0.1126, 0.0082], ["Ta", "4e", 0.2495, 0.7411, 0.2421], ["O", "4e", 0.0516, 0.2443, 0.3994], ["O", "4e", 0.2456, 0.511, 0.6959], ["O", "4e", 0.2515, 0.5129, 0.3204], ["O", "4e", 0.2512, 0.6809, 0.9993], ["O", "4e", 0.449, 0.2451, 0.6005]], "relaxed_in": "r²SCAN", "before_relaxation": {"source": "a measured one from the Crystallography Open Database", "space_group": "P2_1/c", "cell": {"a": 7.582, "b": 8.085, "c": 7.508, "beta": 119.66}, "sites": [["Li", "4e", 0.2492, 0.0605, 0.4612], ["Ge", "4e", 0.2498, 0.1113, 0.006], ["Ta", "4e", 0.2494, 0.7421, 0.2412], ["O", "4e", 0.0515, 0.2457, 0.3998], ["O", "4e", 0.2476, 0.5124, 0.6944], ["O", "4e", 0.2491, 0.5128, 0.3164], ["O", "4e", 0.2508, 0.6815, 0.9987], ["O", "4e", 0.4495, 0.2469, 0.5994]]}}, "values": {"formation_energy_eV_per_atom": -2.518, "energy_above_hull_meV_per_atom": 5, "cohesive_energy_eV_per_atom": 5.97, "band_gap_eV": 4.43, "gap_is_direct": true, "least_direct_gap_eV": 4.43, "density_g_per_cm3": 5.63, "volume_Å3_per_atom": 12.55, "magnetic_order": "none", "formation_energy_with_spin_orbit_eV_per_atom": -2.516, "band_gap_with_spin_orbit_eV": 4.37, "least_direct_gap_with_spin_orbit_eV": 4.37, "dimensions_of_bonding": 3, "is_polar": false, "nearest_neighbours_Å": {"Ge–O": 1.74, "Ta–O": 1.9, "Li–O": 1.96}, "neighbours": {"Li": "5 O (4 at 1.96 to 2.03 and 1 at 2.81 Å) and 1 Ge at 2.68 Å [2 more O at 3.34 to 3.43 Å]", "Ge": "4 O (1 at 1.74 and 3 at 1.75 Å) [GeO₄ tetrahedron, angles 97 to 114°]", "Ta": "6 O at 1.90 to 2.03 Å [TaO₆ octahedron, angles 81 to 95°]", "O1, O2 and O5": "1 Ge at 1.74 to 1.75 Å, 1 Ta at 1.99 to 2.03 Å and 1 Li at 2.02 to 2.03 Å", "O3": "1 Ge at 1.75 Å, 1 Ta at 1.93 Å (Ge–O–Ta 143°) and 1 Li at 2.81 Å", "O4": "2 Ta at 1.90 and 2.03 Å and 1 Li at 1.96 Å"}, "shortest_distances_of_other_pairs_Å": {"Li–Ta": 3.02, "Ge–Ta": 3.47, "Li–Li": 3.64, "Ta–Ta": 3.77}, "lowest_mixture_of_other_formulas": [{"formula": "LiTaO3", "space_group": "R3c", "share_of_atoms": 0.625, "formation_energy_eV_per_atom": -2.946, "structure_is_from": "the Materials Project"}, {"formula": "GeO2", "space_group": "P4_2/mnm", "share_of_atoms": 0.375, "formation_energy_eV_per_atom": -1.818, "structure_is_from": "the Materials Project"}], "energy_above_that_mixture_meV_per_atom": 5}, "measured": ["Measured at 173 K: a = 7.582 Å, b = 8.085 Å, c = 7.508 Å and β = 119.66° (Malcherek, Acta Crystallographica B, 2002; COD 2103313). The relaxed volume is 0.4% larger. In the measured cell, the relaxed fractional coordinates put every atom within 0.06 Å of its measured place.", "Measured: volume 12.50 Å³/atom (173 K, diffraction)."], "notes_on_the_results": {"notes": ["Through its 5 O, Li shares edges with 1 Ge and 2 Ta, and corners with 2 Ge and 2 Ta. Through its 4 O, Ge shares an edge with 1 Li, and corners with 2 Li and 4 Ta. Through its 6 O, Ta shares edges with 2 Li, and corners with 2 Li, 4 Ge and 2 Ta (Ta–O–Ta 147°).", "Another structure of this formula, one from the Materials Project in space group Cc, is level with the crystal, and has nearly the same volume.", "The relaxed crystal is itself among the listed phases, one from the Materials Project, and the Materials Project or the COD lists a sample in its space group.", "No moments survive from a start with parallel spins.", "The band gap is direct, at the zone-boundary point k = (0.5, 0.5, 0). Here k is in the reciprocal axes of the conventional cell."]}, "run_times": {"relaxation_and_ground_state": ["The learned potential PET-MAD, first guess at the structure, which DFT may not use (32 atoms): 11 s on 4 vCPUs (Intel Xeon).", "r²SCAN single point, 2 runs (32 atoms): 9 s (3×3×3 k-mesh, spin-polarised) and 18 s (90 k-points) on 16 vCPUs (AMD EPYC).", "r²SCAN single point (32 atoms, 16 k-points): 18 s on 4 vCPUs (AMD EPYC).", "r²SCAN relaxation (32 atoms, 3×3×3 k-mesh, 6 steps): 14 s on 16 vCPUs (AMD EPYC).", "r²SCAN single point with band energies, 2 runs (32 atoms, 3×3×3 k-mesh): 11 s (bands at 19 k-points) and 21 s (bands at 78 k-points) on 16 vCPUs (AMD EPYC).", "r²SCAN+SOC single point with band energies (32 atoms, 16 k-points, bands at 14 k-points): 22 s on 16 vCPUs (AMD EPYC).", "Together these used 27 vCPU-minutes."]}}